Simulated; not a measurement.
{"formula": "Rb2CuZnF6", "space_group": "Pmmm", "property": "relaxed structure and formation energy", "method": {"name": "r²SCAN+U (U = 3 eV on Cu)", "program": "dft", "known_error": "On oxides, oxysalts and halides of mono- and divalent Cu in our tests, each left out of the fit of its elements' energies, it missed measured formation enthalpies by 0.02 eV per atom on average. Its competing phases and elements may have used any of our builds. Put on one zero, their energies agreed within 0.13 meV per atom in nine of ten, but about one magnetic run in fifty ended in another state."}, "notes": ["A learned potential took the relaxation's first steps, and DFT finished it. No distortion of lower symmetry was looked for, except any that an order of spins or orbitals brings, so the crystal may be unstable against one.", "The hull is built from a list of measured and predicted phases of these elements, in the same method. Most of those were relaxed by a learned potential and then loosely by DFT, which in a few left the potential's cell as it was.", "The energies of the metals with a U, and of O₂, F₂ and Cl₂, each have a shift that is fitted to measured formation enthalpies.", "A label such as F1 counts that element's sites, in the structure's order.", "The formation energy is relative to bcc Rb, Cu's fitted energy, hcp Zn and F₂'s fitted energy.", "Our list of phases has no other structure of this formula, so none was compared.", "Its gap is called direct or indirect in the zone of the magnetic cell, which is twice as large as the crystal's primitive cell and folds its bands.", "In our tests on five chlorides and bromides, the gap in r²SCAN with a U was up to 1.5 eV too narrow. We have tested no fluoride, whose gap may be several eV too narrow.", "r²SCAN+U can choose the wrong magnetic order, or give one to a crystal that really has none.", "With a U, an order of the d orbitals can distort a crystal far more than it really does."], "caution": "Some of these results are doubtful; see the notes after them.", "structure": {"cell": {"a": 3.977, "b": 4.139, "c": 8.364}, "sites": [["Rb", "2q", 0, 0, 0.2516], ["Cu", "1f", 0.5, 0.5, 0], ["Zn", "1h", 0.5, 0.5, 0.5], ["F", "1b", 0.5, 0, 0], ["F", "1d", 0.5, 0, 0.5], ["F", "1e", 0, 0.5, 0], ["F", "1g", 0, 0.5, 0.5], ["F", "2t", 0.5, 0.5, 0.2526]], "relaxed_in": "r²SCAN+U (U = 3 eV on Cu)", "before_relaxation": {"source": "a calculated one, made by putting other elements into a structure from the Materials Project or the Crystallography Open Database and relaxing it with the learned potential PET-OMat", "space_group": "P4/mmm", "cell": {"a": 4.169, "c": 8.321}, "sites": [["Rb", "2g", 0, 0, 0.2455], ["Cu", "1c", 0.5, 0.5, 0], ["Zn", "1d", 0.5, 0.5, 0.5], ["F", "2e", 0, 0.5, 0.5], ["F", "2f", 0, 0.5, 0], ["F", "2h", 0.5, 0.5, 0.2471]]}}, "values": {"formation_energy_eV_per_atom": -2.592, "energy_above_hull_meV_per_atom": 26, "band_gap_eV": 1.77, "gap_is_direct": false, "least_direct_gap_eV": 1.83, "density_g_per_cm3": 4.99, "volume_Å3_per_atom": 13.77, "magnetic_order": "antiferromagnetic", "kind_of_order_is_decided_in_this_method": true, "net_moment_μB_per_formula_unit": 0.0, "dimensions_of_bonding": 3, "is_polar": false, "nearest_neighbours_Å": {"Cu–F": 1.99, "Zn–F": 1.99, "Rb–F": 2.87}, "neighbours": {"Rb": "12 F at 2.87 to 2.95 Å [RbF₁₂ cuboctahedron]", "Cu": "6 F (2 at 1.99, 2 at 2.07 and 2 at 2.11 Å) [CuF₆ octahedron]", "Zn": "6 F (2 at 1.99 and 4 at 2.07 Å) [ZnF₆ octahedron]", "F1 and F3": "2 Cu at 1.99 to 2.07 Å (180° apart) and 4 Rb at 2.90 to 2.95 Å", "F2 and F4": "2 Zn at 1.99 to 2.07 Å (180° apart) and 4 Rb at 2.88 to 2.93 Å", "F5": "1 Zn at 2.07 Å, 1 Cu at 2.11 Å (Zn–F–Cu 180°) and 4 Rb at 2.87 Å"}, "shortest_distances_of_other_pairs_Å": {"Rb–Zn": 3.54, "Rb–Cu": 3.56, "Rb–Rb": 3.98, "Cu–Cu": 3.98, "Zn–Zn": 3.98}, "lowest_mixture_of_other_formulas": [{"formula": "RbCuF3", "space_group": "I4/mcm", "share_of_atoms": 0.5, "formation_energy_eV_per_atom": -2.406, "structure_is_from": "the Materials Project"}, {"formula": "RbZnF3", "space_group": "Pm-3m", "share_of_atoms": 0.5, "formation_energy_eV_per_atom": -2.83, "structure_is_by_analogy": true}], "energy_above_that_mixture_meV_per_atom": 26}, "notes_on_the_results": {"notes": ["The crystal's relaxation began in space group P4/mmm with 10 atoms in the primitive cell, and didn't keep that symmetry.", "Through its 6 F, Cu shares corners with 4 Cu (Cu–F–Cu 180°) and 2 Zn. Through its 6 F, Zn shares corners with 2 Cu and 4 Zn (Zn–F–Zn 180°). That count leaves out Rb.", "Occupations of the d shells' natural orbitals, out of 1 for each spin, with U = 3 eV on Cu: Cu, majority 1.00 × 3, 0.99 × 2 and minority 1.00 × 3, 0.99, 0.18.", "The electrons with a U may settle in several states, and this is the lowest that a search found in this cell. The orbitals with a U have less symmetry than the starting structure, and the atoms were free to follow."]}, "run_times": {"relaxation_and_ground_state": ["The learned potential PET-MAD, first guess at the structure, which DFT may not use (10 atoms): 8 s on 4 vCPUs (AMD EPYC).", "r²SCAN+U single point, 17 runs: from 5 s (10 atoms, 48 k-points, light settings) to 26 s (10 atoms, 64 k-points, spin-polarised) on 4 vCPUs (Intel Xeon), summing to 3.8 min.", "r²SCAN+U single point (20 atoms, 147 k-points, spin-polarised): 16 s on 16 vCPUs (AMD EPYC).", "r²SCAN+U search for the lowest filling of the orbitals, 3 runs (spin-polarised, light settings): from 10 s (20 atoms, 9 k-points) to 71 s (10 atoms, 16 k-points) on 4 vCPUs (Intel Xeon), summing to 2.4 min.", "r²SCAN+U relaxation, 2 runs (10 atoms, spin-polarised): 24 s (64 k-points, 5 steps) and 27 s (128 k-points, 6 steps) on 4 vCPUs (Intel Xeon).", "r²SCAN+U relaxation, 3 runs (spin-polarised): from 11 s (10 atoms, 294 k-points, 2 steps) to 31 s (20 atoms, 147 k-points, 4 steps) on 16 vCPUs (Intel Xeon), summing to 62 s.", "r²SCAN+U single point with band energies, 2 runs (20 atoms, 147 k-points, spin-polarised): 11 s (bands at 8 k-points) and 21 s (bands at 52 k-points) on 16 vCPUs (Intel Xeon).", "Together these used 58 vCPU-minutes."]}}